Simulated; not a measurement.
{"property": "capture of carriers at a defect's level", "host": "monoclinic HfO₂", "formula": "HfO2", "space_group": "P2_1/c", "defect": "S on a site of O next to W on a site of Hf", "symbol": "S_O–W_Hf", "level": "(-1/-2)", "lies_on": "site 1 of O's 2 kinds (4 Hf at a mean 2.20 Å in the crystal)", "method": "Every value is calculated by DFT, and not measured, in our plane-wave PAW DFT code. Each is under its method's name: the screened hybrid HSE06; DD-r²SCAN, which is r²SCAN with a share of 1/ε∞ = 0.22 of unscreened exact exchange; the middle-range hybrid HISS; or plain r²SCAN, whose gap is too narrow. The cell has 144 sites, on r²SCAN's lattice, with one mean-value k-point and smooth cutoffs centred on 510 eV (HSE06 and HISS) and 540 eV (DD-r²SCAN and r²SCAN). Each charge's start came from a search of many sites, shapes and spins in r²SCAN and HSE06, on an earlier build. HSE06 relaxed those starts. To find two states that a downhill path joins, one charge's structure is then given the other charge and relaxed. Each method relaxed both states at those spins, and followed each along the line through the minima, with closed shells kept unpolarised. Lower electronic states were searched for at both minima's structures, and not at the other points. The points take a looser SCF tolerance than the default, which moved a test's energy by under 0.2 meV. Where the carrier leaves its orbital on the defect, the difference of the two curves is extended as a straight line. Levels have Kumagai and Oba's correction (Phys. Rev. B 89, 195205), and count from that method's own band edges. The ions beyond the cell are added, as a second vibration that a point charge displaces, to the relaxation energies, Huang–Rhys factors, light, barriers and cross-sections. Cross-sections follow Alkauskas, Yan and Van de Walle (Phys. Rev. B 90, 075202), on each method's anharmonic curves. All take HSE06's electron–phonon coupling with the bands within 26 meV of the edge, uncorrected for the cell's charge, and a point charge's Sommerfeld factor at HSE06's harmonic mean mass. That analysis is by our own code. There is no spin–orbit coupling, dispersion term, vibrational entropy or narrowing of the gap by vibrations.", "lab_check": {"result": "This kind missed most of the marks that were set before it was compared with measurements. Only its levels passed. The figures are HSE06's, mostly for Si, Ge and GaN, and no gate oxide or silicon nitride was checked.", "levels": "Passed in HSE06 and DD-r²SCAN, and missed in the other two. 55 of 57 were found, and missed by 0.13 eV on average (10% of the gap), and by up to 0.67. DD-r²SCAN's missed by 0.13, HISS's by 0.18 and r²SCAN's by 0.28. Differences within a host missed by 0.14 eV, which is 90% of their mean size, though those over 0.2 eV had the right sign in 93% of pairs. The only three in oxides (Ga₂O₃ and ZnO) were all about 0.4 eV too shallow (34 to 71% of their depth). HSE06's gaps of GaN and AlN are 8% too narrow, and the other hybrids' 5 to 16% too wide. Oxides' gaps may be further off.", "relaxation_energies": "Missed. 20 were too large by 0.17 eV on average (53% of the measured mean), as an offset and not a factor, and the other hybrids' were larger still. In GaN about 0.07 eV of that comes from how the measured ones are defined. Changes within a host were good to 28%, and those over 0.1 eV had the right sign in 96% of pairs. Ten phonon energies were 37% too low, largely as they leave out the ions beyond the cell.", "light": "Missed. All 16 energies were too low, by 0.45 eV on average (17%; DD-r²SCAN's missed by 12% and HISS's by 11%) and by up to 1.3 in ZnO, though changes over 0.2 eV within a host all had the right sign. Ten widths in GaN were within 11% on average, but their order was unreliable.", "cross_sections": "Missed badly. 30 of 44 got a value. The 16 that release under three times their relaxation energy were off by a median factor of 10, and by up to 10⁵. The other 14 were off by a median factor of about 6,000, and by up to 10¹⁰ or more, nearly all too low, as were all 7 at attractive centres.", "barriers": "Missed. The cross-sections' own had a value for only 11, which missed by 0.02 eV on average, or as much as their size. Of the 16 classical barriers on the curves, 8 were under 0.1 eV, and the rest were 0.12 to 2.3 eV. So a high barrier or a small cross-section here doesn't show that the real capture is slow."}, "known_error": "A random sample, of 69 levels of 25 defects, was repeated in HSE06 in a cell about twice as large, at one k-point. In gaps over 2 eV the levels moved by 0.3% of the gap on average, the relaxation energies by 1.5% of their mean and the barriers by 5% of theirs. In narrower gaps those were 1.3%, 7% and 27%, the last mostly in a few cases. Cross-sections typically moved under twofold, but at worst by over 10⁵ (in Ge). By the later, fuller set of those repeats, about one in nine distances between the minima, and one in seven Huang–Rhys factors, moved by 10% or more. Searching 26 crossings in all coordinates changed their barriers by about 20% of their mean, and lowered 5 by over 0.1 eV. In a small cell, VASP's HSE06 repeated 172 sums of the two relaxation energies to 0.3% of their mean in the wider gaps, and to 0.5% in the narrower. In one more it ended in another electronic state, and was 55% higher. A barrier that rests on an extended curve is rough. Searching 61 defects again, with three times the random moves, found a lower state at 7 of their 183 stable charges (4%).", "definitions": "Q is the mass-weighted distance along the straight line from the higher charge's minimum (x = 0) to the lower's (x = 1). A charge's relaxation energy is its energy at the other's structure above its own minimum. Its phonon energy is from the cell's curvature along Q about that minimum, and its Huang–Rhys factor counts the phonons in its relaxation. A barrier on the curves is the least classical energy at which the two states meet, with the carrier at its band's edge. Tunnelling or a crossing off the line can make a real activation energy far lower, and a repulsive centre's field adds to it. Marcus's is (released − λ)²/4λ, for the mean relaxation energy λ, where the two are within twofold. A capture is inverted if it releases more than the final charge's relaxation energy. Light's energies are vertical ones, between the level and that band's edge. They're given where they lie in the gap and both charges keep the carrier on the defect, and don't show that it glows. A width is at half height, for a Gaussian. It takes one vibration along the line for all those in the cell, and so is narrower than they would give wherever soft and stiff ones both take part. A cross-section is for direct capture by many phonons alone, into one final structure, and is the coefficient over √(3kT/m), with the density-of-states mass. It leaves out capture through excited or hydrogen-like states, other vibrations, Auger capture and light, so a real one can be far larger. The carrier is taken to be in its band, though many oxides trap holes by themselves. A host's atom between the sites, with an empty site beside it, has sometimes just swung aside by about 1 Å, with its bonds whole. A small v is a vacancy.", "notes_with_values_in_HSE06_unless_they_name_another_method": ["In this host HSE06 traps a hole with no defect, about 0.11 eV from its band's edge. So a defect binds one only by as much as its level is deeper than that.", "Some of these results are doubtful; see the notes after them."], "band_gap_eV": {"HSE06": 5.72, "DD-r²SCAN": 6.58, "HISS": 6.58, "r²SCAN": 4.59}, "level_above_valence_band_eV": {"HSE06": 5.29, "DD-r²SCAN": 5.9, "HISS": 6.19, "r²SCAN": 4.37}, "distance_between_the_minima_u½Å": {"HSE06": 4.64, "DD-r²SCAN": 4.7, "HISS": 4.38, "r²SCAN": 4.94}, "longest_move_of_an_atom_Å": {"HSE06": 0.49, "DD-r²SCAN": 0.47, "HISS": 0.39, "r²SCAN": 0.54}, "part_of_each_relaxation_energy_from_ions_beyond_the_cell_eV": 0.28, "states": [{"charge": -1, "net_spin_μB": 3, "structure_in_HSE06": "One S lies 0.34 Å from a 4-fold site of O, with 1 W at 2.29 Å, 3 Hf at 2.45 to 2.51 Å and 8 O at 2.74 to 3.06 Å. One W lies 0.44 Å from a 7-fold site of Hf, with 5 O at 2.04 to 2.19 Å and 1 S at 2.29 Å. Those two atoms are 2.29 Å apart. Only an atom's twelve nearest neighbours are counted, and others may be as near as the last.", "relaxation_energy_eV": {"HSE06": 1.33, "DD-r²SCAN": 1.42, "HISS": 1.41, "r²SCAN": 1.28}, "phonon_energy_meV": {"HSE06": 22, "DD-r²SCAN": 22, "HISS": 23, "r²SCAN": 21}, "Huang_Rhys_factor": {"HSE06": 52.0, "DD-r²SCAN": 54.0, "HISS": 52.0, "r²SCAN": 51.0}}, {"charge": -2, "net_spin_μB": 2, "structure_in_HSE06": "One S lies 0.42 Å from a 4-fold site of O, with 1 W at 2.35 Å, 3 Hf at 2.47 to 2.52 Å and 8 O at 2.72 to 3.10 Å. One W lies 0.61 Å from a 7-fold site of Hf, with 5 O at 2.06 to 2.22 Å, 1 S at 2.35 Å and 1 Hf at 2.68 Å. Those two atoms are 2.35 Å apart. Only an atom's twelve nearest neighbours are counted, and others may be as near as the last.", "relaxation_is_a_rough_one_from_an_extended_curve_in": "HSE06, DD-r²SCAN, HISS and r²SCAN", "relaxation_energy_eV": {"HSE06": 1.07, "DD-r²SCAN": 1.14, "HISS": 1.16, "r²SCAN": 1.08}, "phonon_energy_meV": {"HSE06": 23, "DD-r²SCAN": 23, "HISS": 24, "r²SCAN": 23}, "Huang_Rhys_factor": {"HSE06": 38.0, "DD-r²SCAN": 40.0, "HISS": 40.0, "r²SCAN": 38.0}}], "electron_capture": {"reaction": "S_O–W_Hf(-1) + e⁻ → S_O–W_Hf(-2)", "centre": "repulsive", "energy_released_eV": {"HSE06": 0.43, "DD-r²SCAN": 0.68, "HISS": 0.39, "r²SCAN": 0.22}, "barrier_rests_on_an_extended_curve_in": "DD-r²SCAN and r²SCAN", "barrier_on_the_curves_eV": {"DD-r²SCAN": 0.06}, "Marcus's_barrier_eV": {"HSE06": 0.12, "DD-r²SCAN": 0.07, "HISS": 0.16, "r²SCAN": 0.2}, "absorbed_light_that_frees_the_carrier_eV": {"HSE06": 1.76, "DD-r²SCAN": 2.1, "HISS": 1.79, "r²SCAN": 1.5}, "doubts_on_the_cross_section": "The coupling along the line is very weak, as it is where symmetry forbids it, so other vibrations, or a band just past the edge, may carry the capture.", "direct_multiphonon_cross_section_at_300_K_cm²": {"HSE06": 4.3e-20, "DD-r²SCAN": 6.4e-19, "HISS": 9.6e-21, "r²SCAN": 1.8e-21}, "its_range_among_the_hybrids_in_decades": 1.8, "in_HSE06": {"coupling_eV_per_u½Å": 0.0033, "coupling_taken_at": "S_O–W_Hf(-2)", "Sommerfeld_factor_at_300_K": 0.009, "coefficient_at_300_K_cm³_per_s": 4e-13, "cross_section_cm²": {"150 K": 8.6e-22, "450 K": 2.4e-19}, "its_activation_energy_near_300_K_eV": 0.12}}, "hole_capture": {"reaction": "S_O–W_Hf(-2) + h⁺ → S_O–W_Hf(-1)", "centre": "attractive", "energy_released_eV": {"HSE06": 5.29, "DD-r²SCAN": 5.9, "HISS": 6.19, "r²SCAN": 4.37}, "barrier_on_the_curves_eV": {"HSE06": "over 2.5", "DD-r²SCAN": "over 2.5", "HISS": "over 2.5", "r²SCAN": "over 2.5"}, "Marcus's_barrier_eV": {"HSE06": "over 2.5", "DD-r²SCAN": "over 2.5", "HISS": "over 2.5", "r²SCAN": 2.15}, "emitted_light_eV": {"HSE06": 3.96, "DD-r²SCAN": 4.48, "HISS": 4.78, "r²SCAN": 3.08}, "its_width_at_0_K_eV": {"HSE06": 0.49, "DD-r²SCAN": 0.5, "HISS": 0.51, "r²SCAN": 0.47}, "doubts_on_the_cross_section": "In HSE06 the capture releases over three times its relaxation energy, where one vibration gives far too little, and other routes usually take over. The coupling along the line is very weak, as it is where symmetry forbids it, so other vibrations, or a band just past the edge, may carry the capture. An attractive centre often captures much faster through its hydrogen-like states.", "direct_multiphonon_cross_section_at_300_K_cm²": {"HSE06": "under 1e-24", "DD-r²SCAN": "under 1e-24", "HISS": "under 1e-24", "r²SCAN": "under 1e-24"}, "in_HSE06": {"coupling_eV_per_u½Å": 0.0023, "coupling_taken_at": "S_O–W_Hf(-2)", "Sommerfeld_factor_at_300_K": 30.0}}, "agreement_between_methods": {"the_level_lies": {"in the gap's upper half": "HSE06, DD-r²SCAN, HISS and r²SCAN"}, "the_lower_barrier_on_the_curves_is": {"the electron's": "HSE06, DD-r²SCAN, HISS and r²SCAN"}, "the_electron's_capture_is": {"not inverted": "HSE06, DD-r²SCAN, HISS and r²SCAN"}, "the_hole's_capture_is": {"inverted": "HSE06, DD-r²SCAN, HISS and r²SCAN"}, "range_of_λ_among_the_hybrids_as_percent_of_its_mean": 6}, "atoms_in_HSE06": {"orbital_that_takes_the_carrier": "By Löwdin's projections at x = 0.4 and one k-point, which can make like atoms differ, it has 56% on W1 (mostly d), 12% on Hf4 (mostly d) and 9% on Hf5 (mostly d), and 3% on the half of the atoms that is furthest from the defect.", "bonds_and_near_distances_that_change_most_Å_from_-1_to_-2": ["Hf4–W1 3.033 → 2.681", "Hf4–O11 2.171 → 2.372", "Hf4–O8 2.182 → 2.317", "Hf4–O10 2.148 → 2.234", "S1–W1 2.287 → 2.354", "W1–O4 2.144 → 2.208"], "columns": "atom | place at x = 0, in Å from the defect's middle | move to x = 1, in Å | moments at x = 0 and 1, in μB | Bader charges likewise", "nearest_atoms": ["S1 | -0.27 -0.63 -0.92 | 0.03 0.08 0.06 | 0.10 0.04 | -1.15 -1.15", "W1 | 0.27 0.63 0.92 | 0.11 0.05 0.14 | 2.14 1.39 | 1.98 1.63", "O1 | 0.98 1.33 2.69 | -0.25 -0.20 0.37 | 0.10 0.07 | -1.34 -1.33", "O2 | 1.99 -0.48 0.82 | 0.06 -0.01 -0.12 | 0.08 0.04 | -1.33 -1.31", "O3 | 1.25 2.13 -0.15 | 0.01 0.00 -0.01 | 0.07 0.09 | -1.34 -1.35", "O4 | -1.45 1.75 1.54 | -0.03 0.00 0.02 | 0.07 0.03 | -1.41 -1.41", "O5 | -0.95 -0.95 1.80 | 0.03 0.01 0.01 | 0.05 0.04 | -1.38 -1.38", "Hf1 | -1.73 0.27 -2.67 | 0.01 0.00 0.02 | 0.03 0.01 | 2.69 2.68", "Hf2 | 0.63 -2.51 -2.23 | -0.01 0.03 0.03 | 0.02 0.00 | 2.69 2.69", "Hf3 | -2.13 -1.97 0.09 | 0.03 0.02 0.00 | 0.03 0.01 | 2.70 2.70", "O6 | -0.09 -1.00 -3.63 | 0.00 0.01 0.02 | 0.00 0.00 | -1.41 -1.41", "O7 | -1.22 1.91 -1.39 | -0.01 0.01 -0.01 | 0.03 0.00 | -1.37 -1.36", "Hf4 | 2.66 0.15 2.71 | -0.16 0.04 -0.10 | 0.04 0.04 | 2.75 2.54", "Hf5 | -0.32 2.81 3.16 | -0.03 -0.02 0.01 | 0.04 0.06 | 2.75 2.68", "O8 | 4.25 -0.97 1.71 | 0.03 -0.02 -0.02 | 0.00 0.00 | -1.41 -1.42", "O9 | 0.39 2.20 5.11 | -0.08 0.12 0.13 | 0.00 0.00 | -1.36 -1.35", "O10 | 3.28 1.66 4.11 | -0.01 0.01 -0.01 | 0.00 0.00 | -1.41 -1.41", "O11 | 3.74 -0.87 4.30 | 0.00 -0.02 0.02 | 0.00 0.00 | -1.41 -1.41"]}, "curves_in_HSE06": {"columns": "x | Q in u½Å | the cell's energy in eV above its own minimum, of S_O–W_Hf(-1) | of S_O–W_Hf(-2). Brackets mark a point that the curve leaves out, as one charge's electrons are changing their state there or before it, and a dash one that wasn't obtained.", "points": ["-1.24 | -5.77 | 2.613 | (3.285)", "-0.95 | -4.39 | 1.421 | (2.103)", "-0.65 | -3.03 | 0.630 | (1.320)", "-0.35 | -1.64 | 0.169 | (0.863)", "0.00 | 0.00 | 0.000 | (0.679)", "0.20 | 0.93 | 0.046 | 0.538", "0.40 | 1.86 | 0.176 | 0.341", "0.60 | 2.78 | 0.383 | 0.171", "0.80 | 3.71 | 0.670 | 0.049", "1.00 | 4.64 | 1.050 | 0.000", "1.35 | 6.28 | 2.010 | 0.203", "1.59 | 7.37 | 2.919 | 0.636", "1.84 | 8.53 | 4.161 | 1.430", "2.08 | 9.67 | 5.729 | 2.628"]}, "repeats": {"HSE06_in_96_sites_at_one_k_point": {"note": "A relaxation energy is a rough one, from an extended curve.", "level_above_valence_band_eV": 5.34, "distance_u½Å": 4.71, "relaxation_energies_eV": [1.36, 1.09], "barriers_eV": {"electron": 0.15, "hole": "over 2.5"}}}, "host_crystal": {"primitive_cell_Å": ["5.1136 0.0000 -0.0068", "0.0000 5.1816 0.0000", "-0.8647 0.0000 5.2237"], "supercell_matrix": [[-1, 2, -1], [1, 2, 1], [2, -1, -1]], "nearest_image_Å": 12.4, "means_over_directions_in_r²SCAN": {"optical_permittivity": 4.55, "static_permittivity": 17.6, "mean_longitudinal_optical_phonon_meV": 83}, "masses_of_one_band_and_valley_in_HSE06": {"electron": {"density_of_states": 1.6, "harmonic_mean": 1.3}, "hole": {"density_of_states": 3.1, "harmonic_mean": 2.7}}}, "notes_on_the_results": {"notes_with_values_in_HSE06_unless_they_name_another_method": ["This S_O–W_Hf(-1) lies 0.16 eV above the lowest that was found at that charge, which lies on site 2 of O's 2 kinds (3 Hf at a mean 2.08 Å in the crystal). The level between the two charges' lowest states, which needs a change of site, is at 5.45 eV from the valence band's edge.", "S_O–W_Hf(-2) is never the lowest charge (a negative U), by at least 0.06 eV: -1 and -3 are equal at 5.39 eV from the valence band's edge, though their lowest states and its own aren't all on one kind of site."]}, "run_times": ["HSE06 relaxation and search for lower electronic states in our DFT code, 4 runs (144 atoms): 37 to 63 s each on one H100.", "HSE06 in our DFT code: both charges' relaxations, the points of both curves, and the searches for lower electronic states, 2 runs (96 to 144 atoms): 243 to 412 s each on one H100.", "HSE06 relaxation of the perfect supercell, and band edges in the primitive cell, in our DFT code, 2 runs (96 to 144 atoms): 12 to 19 s each on one H200.", "HSE06 electron–phonon couplings with the band edges in our DFT code (144 atoms): 132 s on one H100.", "DD-r²SCAN in our DFT code: both charges' relaxations, the points of both curves, and the searches for lower electronic states (144 atoms): 444 s on one H100.", "DD-r²SCAN relaxation of the perfect supercell, and band edges in the primitive cell, in our DFT code (144 atoms): 17 s on one H200.", "HISS in our DFT code: both charges' relaxations, the points of both curves, and the searches for lower electronic states (144 atoms): 436 s on one H100.", "HISS relaxation of the perfect supercell, and band edges in the primitive cell, in our DFT code (144 atoms): 49 s on one H200.", "r²SCAN in our DFT code: both charges' relaxations, the points of both curves, and the searches for lower electronic states (144 atoms): 1,936 s on 32 vCPUs (AMD EPYC 9755).", "r²SCAN relaxation of the perfect supercell, and band edges in the primitive cell, in our DFT code (144 atoms): 20 s on 32 vCPUs (AMD EPYC)."]}